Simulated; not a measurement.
{"formula": "RhPd2Ga3", "space_group": "P4/mmm", "property": "plasma frequency and Fermi velocity", "method": {"name": "r²SCAN", "program": "The DFT code and BoltzTraP2 26.3.1", "known_error": "In our tests on 28 metals, its plasma frequencies missed the measured ones by 13% in the median and were mostly too high, most of all in the magnets Fe and FeSn, at 1.7 and 2.6 times the measured."}, "notes": ["BoltzTraP2 interpolated the bands from 1445 irreducible k-points. The sums over the Fermi surface are at 300 K, without spin–orbit coupling. The plasma frequency is Drude's, unscreened. All electrons are taken to have one mean free path λ, which isn't calculated. Correlations that make electrons heavier are left out."], "structure": {"cell": {"a": 2.97, "c": 9.682}, "sites": [["Rh", "1a", 0, 0, 0], ["Pd", "2g", 0, 0, 0.3275], ["Ga", "1d", 0.5, 0.5, 0.5], ["Ga", "2h", 0.5, 0.5, 0.16]], "relaxed_in": "r²SCAN", "starting_structure": "a calculated one from the Alexandria database"}, "values": {"plasma_frequency_eV": 5.82, "rms_fermi_velocity_1e5_m_per_s": 7.41, "resistivity_times_mean_free_path_1e-16_ohm_m2": 11.3, "lowest_plasma_frequency_eV": 5.75, "highest_plasma_frequency_eV": 5.96, "resistivity_times_mean_free_path_along_best_axis_1e-16_ohm_m2": 11.0, "resistivity_times_mean_free_path_along_worst_axis_1e-16_ohm_m2": 12.0}, "ground_state": {"method": "r²SCAN", "program": "dft", "energy_above_hull_meV_per_atom": 77, "magnetic_order": "none"}, "notes_on_the_results": {"notes": ["The plasma frequency is 5.75 eV in the ab plane and 5.96 along c, with a root mean square of 5.82. On their own k-mesh, these sums have 0.34 states per eV and atom at the Fermi level.", "The resistivity times λ is 11.0 × 10⁻¹⁶ Ω m² in the ab plane and 12.0 along c, with a harmonic mean of 11.3."]}, "run_times": {"this_property": ["r²SCAN single point with band energies, 5 runs (6 atoms, 512 k-points): from 10 s (bands at 98 k-points) to 17 s (bands at 320 k-points) on 4 vCPUs (AMD EPYC), summing to 75 s.", "r²SCAN single point with band energies, 2 runs (6 atoms, 512 k-points): 7 s (bands at 576 k-points) and 14 s (bands at 1,445 k-points) on 16 vCPUs (AMD EPYC).", "BoltzTraP2, band interpolation and Boltzmann transport, 4 runs (6 atoms, 5 bands): from 12 s (234 irreducible k-points) to 24 s (1,445 irreducible k-points) on 4 vCPUs (Intel Xeon), summing to 63 s.", "Together these used 15 vCPU-minutes."]}}